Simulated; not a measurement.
{"formula": "Nd2CuO4", "space_group": "I4/mmm", "property": "the electronic and static permittivities, Born charges and optical vibrations at Γ", "method": {"name": "the dielectric response, starting from the crystal as relaxed in r²SCAN+rVV10", "program": "our DFT code", "run_in": "PBEsol+U", "as_run": ["Perturbation theory here doesn't take r²SCAN+rVV10 with spin, so the crystal was relaxed again in PBEsol+U, with a U of 7 eV on Cu. Its cell is then 0.4% smaller, and its gap on the k-mesh is 0.31 eV."], "in_general": "Perturbation theory gives the electronic permittivity and Born charges, without dispersion corrections. Where it can't take the ground state's functional, the crystal is relaxed in another. Harmonic vibrations give the ions' part. Against measurements, r²SCAN's electronic permittivity was typically 5% off (HSE06's 2%), at worst 31% high or 66% low, and the top frequency 3%. Across 120 crystals, r²SCAN's static permittivity was typically 4% off below 20, and 21% above. Our DFT code gives the electrons' response and force constants. A repeat uses VASP. Our own scripts take slopes where VASP gives only forces or Berry phases, impose symmetry and sum rules, find the modes, and apply Gonze and Lee's formulas.", "caveats": ["In our tests on other crystals, without a U, PBEsol's electronic permittivity was typically 10% above measurement, and more at narrow gaps.", "Our PAW files hold the 4f electrons of Nd in the core, as those of a trivalent ion, so its 4f moments and levels are left out unless a method treats that shell by name."]}, "notes": ["Our DFT code calculated the response to a field and the vibrations at Γ by perturbation theory in PBEsol+U, for the relaxed crystal, in its magnetic order and averaged over that order's domains."], "structure": {"cell": {"a": 3.936, "c": 12.22}, "sites": [["Nd", "4e", 0, 0, 0.3512], ["Cu", "2a", 0, 0, 0], ["O", "4c", 0, 0.5, 0], ["O", "4d", 0, 0.5, 0.25]], "relaxed_in": "r²SCAN+rVV10", "starting_structure": "a measured one from the Crystallography Open Database"}, "values": {"electronic_permittivity": 6.93, "static_permittivity": 19.1, "refractive_index": 2.632, "birefringence": 0.705, "lowest_optical_vibration_at_Γ_in_cm⁻¹": 122, "highest_vibration_at_Γ_without_the_longitudinal_shift_in_cm⁻¹": 506, "highest_vibration_at_Γ_with_the_longitudinal_shift_in_cm⁻¹": 577}, "notes_on_the_results": {"notes": ["Perturbation theory here doesn't take r²SCAN+rVV10 with spin, so the crystal was relaxed again in PBEsol+U, with a U of 7 eV on Cu. Its cell is then 0.4% smaller, and its gap on the k-mesh is 0.31 eV. In our tests on other crystals, without a U, PBEsol's electronic permittivity was typically 10% above measurement, and more at narrow gaps.", "Electronic permittivity ε∞, with the ions held: 8.10 in the plane of a and b and 4.58 along c, with a mean of 6.93. Well below the gap and above the vibrations, the mean gives a refractive index of 2.632, and the birefringence is 0.705, with the lower index for a field along c.", "Born charges in e, as means over directions: Nd +3.99, Cu +2.06 (principal values +0.62, +2.79 and +2.79), O1 −2.39 (principal values −3.23, −2.03 and −1.92), O2 −2.63 (principal values −2.82, −2.82 and −2.23).", "Static permittivity, with the ions free and the cell held: 21.6 in the plane of a and b and 14.1 along c, with a mean of 19.1. Of the 12.2 that the ions add to the mean, 4.07 comes from the vibration at 268 cm⁻¹ (kinetic energy 81% O and 18% Cu), 2.72 from that at 258 cm⁻¹ (85% O) and 2.41 from that at 122 cm⁻¹ (52% Cu, 27% O and 22% Nd). The polar vibrations' mean frequency, weighted by what each adds and taken over inverse squares, is 203 cm⁻¹.", "Optical vibrations at Γ, without the longitudinal shift, in cm⁻¹: 122* (×2), 122 (×2), 129*, 227, 258*, 261, 268* (×2), 350, 364* (×2), 503*, 503* (×2), 506 (×2). Those marked * are infrared-active. The lowest one's kinetic energy is 52% Cu, 27% O and 22% Nd, and the highest one's 99% O. With the field that a long polar wave brings, the highest frequency in any direction is 577 cm⁻¹, and that vibration's kinetic energy is 85% O and 11% Cu."]}, "run_times": {"this_calculation": ["Our DFT code, PBEsol+U single point, 6 runs (14 atoms, spin-polarised): from 6 s (36 k-points, light settings) to 24 s (256 k-points) on 4 vCPUs (Intel Xeon), summing to 71 s.", "Our DFT code, PBEsol+U search for the lowest filling of the orbitals, 2 runs (14 atoms, 3×3×3 k-mesh, spin-polarised, light settings): 5 to 7 s each on 4 vCPUs (Intel Xeon).", "Our DFT code, PBEsol+U relaxation (14 atoms, 120 k-points, spin-polarised, 7 steps): 24 s on 16 vCPUs (Intel Xeon).", "Our DFT code, PBEsol+U single point with band energies, 3 runs (14 atoms, 200 k-points, spin-polarised): from 10 s (bands at 33 k-points) to 19 s (bands at 128 k-points) on 16 vCPUs (Intel Xeon), summing to 41 s.", "Our DFT code, PBEsol+U DFPT Γ-point phonons, permittivity and Born charges with their ground state (14 atoms, 200 k-points, 800-point k-mesh for the field's response in a reduced basis, spin-polarised): 15 min on 16 vCPUs (Intel Xeon).", "Together these used 4.3 vCPU-hours."]}}